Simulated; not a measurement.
{"formula": "K3CeV2O8", "space_group": "P-3m1", "property": "refractive index and optical absorption", "method": {"name": "r²SCAN+U by independent particles, moved to HSE06's gap, without excitons, local fields, phonons or spin–orbit coupling", "program": "dft", "known_error": "We have no test on magnets, and in our tests on 54 other crystals with direct gaps over 1.2 eV, it missed the refractive index measured below the gap by 3% on average."}, "notes": ["Spin–orbit coupling, which is left out, splits a partly filled f shell, and may change the gap and this spectrum markedly.", "The onsets share the error of HSE06's gap. We have no test on such magnets, and in our tests on 44 magnetic insulators of 3d metals HSE06 missed the measured gap by 0.7 eV on average.", "The remaining notes are on the crystal's structure and ground state.", "In our tests on UO₂, CeO₂ and CeF₃, the gap in r²SCAN+U was about 1 to 3 eV too narrow (against the measured gaps in Chen and Kaltsoyannis, J. Phys. Chem. C 126, 11426, 2022; Lukens et al., Chemical Science, 2023; and Itoh et al., Journal of Luminescence, 2009).", "r²SCAN+U can choose the wrong magnetic order, or give one to a crystal that really has none."], "caution": "Some of these results are doubtful; see the notes after them.", "structure": {"cell": {"a": 6.046, "c": 7.626}, "sites": [["K", "1a", 0, 0, 0], ["K", "2d", "1/3", "2/3", 0.3175], ["Ce", "1b", 0, 0, 0.5], ["V", "2d", "1/3", "2/3", 0.7699], ["O", "2d", "1/3", "2/3", 0.9857], ["O", "6i", 0.1784, 0.8216, 0.6886]], "relaxed_in": "r²SCAN+U (U = 1 eV on Ce and 1 eV on V)", "starting_structure": "a calculated one from the Alexandria database"}, "values": {"refractive_index_at_long_wavelengths": 1.79, "electronic_permittivity": 3.2, "refractive_index_at_589_nm": 1.82, "refractive_index_at_589_nm_by_polarisation": {"across c": 1.8, "along c": 1.87}, "birefringence_at_long_wavelengths": 0.067, "birefringence_at_589_nm": 0.071, "abbe_number": null, "onset_of_direct_absorption_at_1_per_μm_eV": 5.65, "onset_above_band_gap_eV": 3.08, "onset_of_direct_absorption_at_10_per_μm_eV": 5.91, "direct_absorption_at_589_nm_per_μm": 0, "efficiency_of_an_ideal_solar_cell_0.5_μm_thick_by_direct_absorption_percent": 1.1}, "ground_state": {"method": "r²SCAN+U", "program": "dft", "energy_above_hull_meV_per_atom": 37, "magnetic_order": "ferromagnetic", "kind_of_order_is_decided_in_this_method": false}, "notes_on_the_results": {"notes": ["Every transition is moved up by 1.67 eV, which makes the least direct gap 2.58 eV, as in HSE06. That is also its band gap, to within 0.02 eV.", "The transition across r²SCAN+U's least direct gap, at Γ, is forbidden or nearly so: its Kane energy 2|p|²/m is under 0.01 eV. No transition at that point up to 3.0 eV higher has a mean Kane energy of 1 eV.", "Direct absorption that is under 1 per μm, but can still matter in a thick piece, begins at the least direct gap of 2.58 eV.", "The polarisations' onsets lie close together: their spread, from where one reaches 1 per μm to where all do, is 0.02 eV.", "Up to 10 eV, the mean ε₂, smoothed by 0.1 eV, has peaks of 4.4 at 6.2 eV, 4.2 at 7.4 eV and 5.2 at 8.8 eV.", "The mean index rises by 0.0270 from 656 to 486 nm, for an Abbe number of 30.5, which doesn't count, since the crystal absorbs at or near those wavelengths.", "Sunlight (AM1.5G) offers 5.4 mA/cm² above the band gap of 2.57 eV, of which a film 500 nm thick on a mirror, with no reflection at its front, absorbs 0.5. With only the radiative loss of a perfect absorber with that gap, a film's efficiency would be 1.1%. That is as uncertain as the absorption near the edge.", "The shift exceeds the gap that it corrects, so the strength of the absorption near the edge is uncertain. Where that absorption is strong, the index is uncertain too, even at long wavelengths. In a magnet one shift for all transitions is crude, and those within an ion's own shell, which colour many such crystals, are missing. r²SCAN+U misplaces the f levels of Ce, so the transitions from or to them are unreliable.", "The remaining notes are on the crystal's structure and ground state.", "The crystal lies 37 meV per atom above another structure of this formula, one built by analogy with a form of K₃NdV₂O₈, in space group P2_1/m.", "The magnetic order is undecided, since the lowest states are too close to rank with confidence."]}, "run_times": {"this_property": ["HSE06 single point with band energies (14 atoms, 36 k-points, bands at 3 k-points, spin-polarised): 66 s on 16 vCPUs (AMD EPYC).", "r²SCAN+U single point with independent-particle optics, 2 runs (14 atoms, 144 k-points, spin-polarised): 1.8 min (1 k-point for the optics, 42 empty bands) and 40 min (71 empty bands, k·p interpolation between the k-points) on 4 vCPUs (Intel Xeon).", "Together these used 3.1 vCPU-hours."]}}